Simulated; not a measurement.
{"formula": "AgPS3", "space_group": "C2/m", "property": "core-level shift in X-ray photoemission", "of": {"line": "P 2p", "reference": "CoP, in space group 62"}, "method": {"name": "r²SCAN without spin–orbit coupling, with a core electron taken out of one atom in a supercell of 40 atoms, and the valence electrons relaxed (ΔSCF). Our own script subtracts the reference crystal's result", "program": "VASP 6.6.1, with our DFT code and pydefect 0.10.1 for a charged supercell's images", "known_error": "In our tests on 31 lines of mostly covalent crystals with a gap and no oxygen or halogen, it missed the measured shifts by 0.3 eV on average, usually too high, and by about 0.9 in diamond, AlN and ZnS, while in ionic oxides most shifts were about 1 eV too high."}, "notes": ["The hole leaves the supercell charged. The screening part includes a correction of +0.38 eV for its periodic images, with the electrons' permittivity of 5.0 to 6.5 that our DFT code gives in r²SCAN.", "Counted from the valence band's top, as the known error's measurements of such crystals are too, a shift tells as much of that top as of the atom's charge. Counted from the Fermi level, as most spectra are, the line would lie higher by up to that top's real distance from the conduction band. The top is r²SCAN's, whose error differs between kinds of state, so a small shift between two crystals with unlike tops may be the functional's.", "A positive shift is a higher binding energy than the reference's. The initial-state part is from the level's depth in the ground state, and the screening part is positive where the hole is screened less well than in the reference. Satellites, vibrations and surfaces are left out.", "The level's depth is from the crystal's own cell, and the screening part from two runs of the supercell with the same settings, with the hole and without. There the hole's atom is a species of its own, and the others may have softer PAW files.", "The reference was calculated at its measured structure.", "The remaining notes are on the crystal's structure and ground state.", "r²SCAN puts Cu's and Ag's filled d levels too high, so such a compound's gap is typically 0.6 to 1.1 eV too narrow, and can close."], "caution": "The crystal's structure or ground state is in some doubt; see the notes after the results.", "structure": {"cell": {"a": 11.604, "b": 7.022, "c": 7.064, "beta": 129.31}, "sites": [["Ag", "4g", 0, 0.23, 0], ["P", "4i", 0.1523, 0, 0.5886], ["S", "4h", 0, 0.2215, 0.5], ["S", "4i", 0.2, 0, 0.3601], ["S", "4i", 0.3227, 0, 0.9469]], "relaxed_in": "r²SCAN", "starting_structure": "a measured one from the Crystallography Open Database"}, "values": {"binding_energy_from_the_valence_band_top_eV": 131.42, "binding_energy_shift_eV": 1.92, "initial_state_part_eV": 0.93, "screening_part_eV": 0.99, "counted_from": "the valence band's top", "reference_counted_from": "the Fermi level"}, "ground_state": {"method": "r²SCAN", "program": "our DFT code", "energy_above_hull_meV_per_atom": 6, "magnetic_order": "none"}, "notes_on_the_results": {"notes": ["The remaining notes are on the crystal's structure and ground state.", "Its volume ends 5% larger than in the measured structure from which it began, which is beyond the usual error."]}, "run_times": {"this_property": ["Our DFT code, r²SCAN DFPT permittivity and Born charges with their ground state (10 atoms, 84 k-points, further k-points of its own for the field's response): 14 s on 16 vCPUs (AMD EPYC).", "pydefect, image-charge correction: 2 s on 4 vCPUs (Intel Xeon).", "Its runs, timed or not, include those on its reference."]}}